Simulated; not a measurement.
{"formula": "C8H5F", "space_group": "P2_1/c", "property": "Bader charges", "method": {"name": "r²SCAN+rVV10, with Bader's analysis of an all-electron density by linearised augmented plane waves (LAPW), on the structure that was relaxed by PAW", "program": "dft", "known_error": "We give no figure for the error by LAPW, which is used since the crystal has a C–C bond under 1.3 Å. How the electrons of a short C–C bond, triple or double, are divided between its two carbons is sensitive to the method and the basis, so those carbons' own charges are less sure than an element's mean."}, "notes": ["Sites are numbered by element in the order of the structure's list, and are given only where an element's atoms differ by 0.05 e or more.", "A Bader charge is not an oxidation state: in a salt it's usually smaller, and in an alloy it also counts how the atoms share the space.", "Our own script averages the atoms' charges, and gives any maximum of the density on a bond between two like atoms of a non-metal or metalloid to those atoms.", "The remaining notes are on the crystal's structure and ground state.", "In a crystal of molecules, the gap in r²SCAN+rVV10 was typically 35 to 45% narrower than by G₀W₀ in our tests."], "values": {"mean_charges_e": {"C": 0.03, "H": 0.09, "F": -0.7}, "charges_of_unlike_sites_e": {"C1": 0.02, "C2": -0.39, "C3": 0.01, "C4": 0.07, "C5": 0.02, "C6": 0.02, "C7": 0.01, "C8": 0.49, "H1": 0.05, "H2": 0.2, "H3": 0.08, "H4": 0.08, "H5": 0.05}, "mean_basin_volumes_Å3": {"C": 12.0, "H": 6.5, "F": 16.1}}, "structure": {"cell": {"a": 7.047, "b": 6.509, "c": 12.879, "beta": 100.94}, "sites": [["C", "4e", 0.0057, 0.1445, 0.1646], ["C", "4e", 0.1221, 0.2278, 0.6501], ["C", "4e", 0.201, 0.6224, 0.1029], ["C", "4e", 0.26, 0.0781, 0.634], ["C", "4e", 0.3355, 0.7313, 0.5873], ["C", "4e", 0.4076, 0.0166, 0.366], ["C", "4e", 0.457, 0.1291, 0.6491], ["C", "4e", 0.4722, 0.2118, 0.3967], ["H", "4e", 0.0492, 0.6626, 0.0905], ["H", "4e", 0.0954, 0.5297, 0.323], ["H", "4e", 0.2554, 0.521, 0.8551], ["H", "4e", 0.292, 0.5765, 0.5629], ["H", "4e", 0.503, 0.216, 0.1723], ["F", "4e", 0.3406, 0.1455, 0.9121]], "relaxed_in": "r²SCAN+rVV10", "starting_structure": "a measured one from the Crystallography Open Database"}, "ground_state": {"method": "r²SCAN+rVV10", "program": "dft", "energy_above_hull_meV_per_atom": 350, "magnetic_order": "none"}, "notes_on_the_results": {"notes": ["The remaining notes are on the crystal's structure and ground state.", "Its volume ends 5% smaller than in the measured structure from which it began. The calculation leaves out thermal and zero-point expansion."]}, "run_times": {"this_property": ["r²SCAN+rVV10 all-electron LAPW single point with Bader charges (56 atoms, 72 k-points): 3.7 min on 16 vCPUs (Intel Xeon)."]}}